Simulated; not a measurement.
{"formula": "Sn2SbTe", "space_group": "R-3m", "property": "Mössbauer parameters", "of": {"nucleus": "119Sn"}, "method": {"name": "r²SCAN+rVV10", "program": "dft", "known_error": "In our tests its isomer shifts missed 27 measured ones by 0.12 mm/s on average, and its splittings were typically a quarter off, and too large for tin(II)."}, "notes": ["The parameters are for atoms at rest. Velocities are for the γ ray of 23.87 keV. The splitting has the sign of eQVzz, for the excited level's tabulated quadrupole moment Q of −132 mb (Stone, IAEA, INDC(NDS)-0833, 2021).", "The isomer shift is against CaSnO₃ or SnO₂, from the density at the nucleus by a straight line that is fitted to the measured shifts of 27 sites. How well it ranks similar crystals hasn't been tested.", "Spin–orbit coupling is left out, which can move the gradients at and beside Sn, Sb and Te. In our tests it moved some heavy elements' by next to nothing, and Bi's in Bi₂Se₃ by over half."], "structure": {"cell": {"a": 4.348, "c": 21.766}, "sites": [["Sn", "6c", 0, 0, 0.2544], ["Sb", "3a", 0, 0, 0], ["Te", "3b", 0, 0, 0.5]], "relaxed_in": "r²SCAN+rVV10", "starting_structure": "a calculated one from the Alexandria database"}, "values": {"sites": {"Sn": {"isomer_shift_mm_per_s": 2.89, "quadrupole_splitting_mm_per_s": -0.12, "Vzz_1e21_V_per_m2": 1.45, "asymmetry": 0, "Vzz_axis": "along c"}}}, "ground_state": {"method": "r²SCAN+rVV10", "program": "dft", "energy_above_hull_meV_per_atom": 34, "magnetic_order": "none"}, "notes_on_the_results": {"notes": ["At Sn, a coarser mesh of k-points changes the quadrupole splitting by 0.02 mm/s.", "By Löwdin's projections, Sn's valence shell holds 1.72 s and 2.19 p electrons, of which the p orbital along the axis of Vzz holds 0.72 electrons, and the two across it 0.73 each on average. These counts move charge from anions to cations, so they compare only between sites with like neighbours, and to about 0.03 electron. In our tests an imbalance of under 0.2 electron followed the gradient poorly. In a few test crystals an s electron was worth about +3.6 mm/s of shift, and a p electron −0.4."]}, "run_times": {"this_property": ["r²SCAN+rVV10 single point with electric field gradients, 2 runs (4 atoms): 5 s (4,000 k-points) and 35 s (8,788 k-points) on 16 vCPUs.", "r²SCAN+rVV10 single point (4 atoms, 2,025 k-points): 33 s on 4 vCPUs (Intel Xeon).", "Together these used 13 vCPU-minutes."]}}